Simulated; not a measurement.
{"formula": "Hf3Ni2Pd2As4", "space_group": "Pm", "property": "electric field gradients and quadrupole couplings", "method": {"name": "r²SCAN", "program": "our DFT code", "known_error": "In our tests on 74 crystals, 83 quadrupole couplings of various elements lay typically 10% from the measured ones, and within 25% four times in five, though small ones can be far off."}, "notes": ["The gradients are for atoms at rest. Vzz is the tensor's principal value of largest size. A coupling is the size of eQVzz/h, for the isotope's tabulated quadrupole moment Q (Stone, IAEA, INDC(NDS)-0833, 2021). A site's number counts its element's sites in the structure's order.", "Spin–orbit coupling is left out, which can move the gradients at and beside Hf. In our tests it moved some heavy elements' by next to nothing, and Bi's in Bi₂Se₃ by over half."], "caution": "Some of these results are doubtful; see the notes after them.", "structure": {"cell": {"a": 6.55, "b": 3.842, "c": 7.382, "beta": 90.92}, "sites": [["Hf", "1a", 0, 0, 0], ["Hf", "1a", 0.4873, 0, 0.8708], ["Hf", "1b", 0.5595, 0.5, 0.4837], ["Ni", "1a", 0.4062, 0, 0.233], ["Ni", "1b", 0.6441, 0.5, 0.1214], ["Pd", "1a", 0.8822, 0, 0.6113], ["Pd", "1b", 0.1839, 0.5, 0.7413], ["As", "1a", 0.277, 0, 0.5336], ["As", "1a", 0.7791, 0, 0.2869], ["As", "1b", 0.2746, 0.5, 0.0872], ["As", "1b", 0.7726, 0.5, 0.8185]], "relaxed_in": "r²SCAN", "starting_structure": "a calculated one from the Open Quantum Materials Database"}, "values": {"sites": {"Hf1": {"Vzz_1e21_V_per_m2": -10.4, "asymmetry": 0.57, "isotope": "177Hf", "quadrupole_coupling_size_MHz": 849, "highest_NQR_line_MHz": 176}, "Hf2": {"Vzz_1e21_V_per_m2": -7.1, "asymmetry": 0.24, "isotope": "177Hf", "quadrupole_coupling_size_MHz": 579, "highest_NQR_line_MHz": 123}, "Hf3": {"Vzz_1e21_V_per_m2": 12.9, "asymmetry": 0.66, "isotope": "177Hf", "quadrupole_coupling_size_MHz": 1052, "highest_NQR_line_MHz": 215}, "Ni1": {"Vzz_1e21_V_per_m2": -2.06, "asymmetry": 0.08, "isotope": "61Ni", "quadrupole_coupling_size_MHz": 8.05, "highest_NQR_line_MHz": 4.03}, "Ni2": {"Vzz_1e21_V_per_m2": 3.65, "asymmetry": 0.05, "isotope": "61Ni", "quadrupole_coupling_size_MHz": 14.3, "highest_NQR_line_MHz": 7.14}, "Pd1": {"Vzz_1e21_V_per_m2": null}, "Pd2": {"Vzz_1e21_V_per_m2": null}, "As1": {"Vzz_1e21_V_per_m2": -3.28, "asymmetry": 0.4, "Vzz_axis": "along b", "isotope": "75As", "quadrupole_coupling_size_MHz": 24.7, "highest_NQR_line_MHz": 12.7}, "As2": {"Vzz_1e21_V_per_m2": -13.3, "asymmetry": 0.81, "Vzz_axis": "towards a neighbouring Hf", "isotope": "75As", "quadrupole_coupling_size_MHz": 100, "highest_NQR_line_MHz": 55.1}, "As3": {"Vzz_1e21_V_per_m2": 11.9, "asymmetry": 0.09, "Vzz_axis": "towards a neighbouring Pd", "isotope": "75As", "quadrupole_coupling_size_MHz": 89.2, "highest_NQR_line_MHz": 44.7}, "As4": {"Vzz_1e21_V_per_m2": 7.31, "asymmetry": 0.28, "Vzz_axis": "at 12° to its shortest bond (to Ni)", "isotope": "75As", "quadrupole_coupling_size_MHz": 54.9, "highest_NQR_line_MHz": 27.8}}}, "ground_state": {"method": "r²SCAN", "program": "our DFT code", "energy_above_hull_meV_per_atom": 1, "magnetic_order": "none"}, "notes_on_the_results": {"notes": ["In 10²¹ V/m², Vzz comes out as −3.54 (asymmetry 0.62) at Pd1 and +2.5 (asymmetry 0.29) at Pd2. That isn't given as a value, since it's what is left of large parts that cancel, on which our codes have disagreed.", "By Löwdin's projections, As2's p orbital along the axis of Vzz holds 1.36 electrons, and the two across it 1.24 each on average; As3's p orbital along the axis of Vzz holds 1.20 electrons, and the two across it 1.32 each on average; As4's p orbital along the axis of Vzz holds 1.27 electrons, and the two across it 1.31 each on average. These counts move charge from anions to cations, so they compare only between sites with like neighbours, and to about 0.03 electron. In our tests an imbalance of under 0.2 electron followed the gradient poorly.", "The gradient at Ni1 and Ni2 is less sure than the known error says. In our repeats of gradients over 0.3 × 10²¹ V/m² that passed our other checks, our DFT code's and VASP's sizes differed by over a quarter at 17 of 48 sites of Ni and 12 of 44 of Ir, against 4% of all others.", "At Hf1, Hf2, Hf3, Ni1 and Ni2, a coarser mesh of k-points may change the gradient by up to a quarter, or by 0.04 × 10²¹ V/m² where it is small.", "Where the asymmetry is near 1, Vzz's sign and axis say little."]}, "run_times": {"this_property": ["Our DFT code, r²SCAN single point with electric field gradients, 2 runs (11 atoms): 19 s (480 k-points) and 37 s (1,008 k-points) on 16 vCPUs (AMD EPYC).", "Our DFT code, r²SCAN single point (11 atoms, 480 k-points): 61 s on 16 vCPUs (Intel Xeon).", "Together these used 31 vCPU-minutes."]}}